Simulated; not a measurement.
{"formula": "Na5AgP2", "space_group": "P6_3/mmc", "property": "Bader charges", "method": {"name": "r²SCAN, with Bader's analysis of the density", "program": "our DFT code", "known_error": "In our tests on over 100 crystals, our DFT code's and VASP's mean charges of an element differed by 0.01 e in the median, and by about 0.3 e at most, in perchlorates, where our DFT code's match a calculation with all the electrons."}, "notes": ["A Bader charge is not an oxidation state: in a salt it's usually smaller, and in an alloy it also counts how the atoms share the space.", "Our own script averages the atoms' charges, and gives any maximum of the density on a bond between two like atoms of a non-metal or metalloid to those atoms."], "structure": {"cell": {"a": 4.991, "c": 17.42}, "sites": [["Na", "2c", "1/3", "2/3", 0.25], ["Na", "4e", 0, 0, 0.1337], ["Na", "4f", "1/3", "2/3", 0.0511], ["Ag", "2d", "1/3", "2/3", 0.75], ["P", "4f", "1/3", "2/3", 0.6136]], "relaxed_in": "r²SCAN", "starting_structure": "a calculated one from the Alexandria database"}, "values": {"mean_charges_e": {"Na": 0.8, "Ag": -0.52, "P": -1.74}, "mean_basin_volumes_Å3": {"Na": 11.1, "Ag": 34.8, "P": 48.9}}, "ground_state": {"method": "r²SCAN", "program": "our DFT code", "energy_above_hull_meV_per_atom": 19, "magnetic_order": "none"}, "notes_on_the_results": {"notes": ["The remaining notes are on the crystal's structure and ground state.", "At its size, the gap in r²SCAN is typically 20 to 40% too narrow, by our tests, and can be under half the real one."]}, "run_times": {"this_property": ["Our DFT code, r²SCAN single point with Bader charges (16 atoms, 192 k-points): 12 s on 4 vCPUs (AMD EPYC)."]}}